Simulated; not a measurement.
{"formula": "CsRbPdSe2", "space_group": "Imm2", "property": "Bader charges", "method": {"name": "r²SCAN+rVV10, with Bader's analysis of the density", "program": "our DFT code", "known_error": "In our tests on over 100 crystals, our DFT code's and VASP's mean charges of an element differed by 0.01 e in the median, and by about 0.3 e at most, in perchlorates, where our DFT code's match a calculation with all the electrons."}, "notes": ["A Bader charge is not an oxidation state: in a salt it's usually smaller, and in an alloy it also counts how the atoms share the space.", "Our own script averages the atoms' charges, and gives any maximum of the density on a bond between two like atoms of a non-metal or metalloid to those atoms."], "caution": "The crystal's structure or ground state is in some doubt; see the notes after the results.", "values": {"mean_charges_e": {"Cs": 0.74, "Rb": 0.79, "Pd": 0.05, "Se": -0.79}, "mean_basin_volumes_Å3": {"Cs": 35.0, "Rb": 28.5, "Pd": 22.7, "Se": 32.9}}, "structure": {"cell": {"a": 3.815, "b": 7.721, "c": 10.326}, "sites": [["Cs", "2a", 0, 0, 0], ["Rb", "2a", 0, 0, 0.3875], ["Pd", "2b", 0, 0.5, 0.192], ["Se", "4d", 0, 0.2098, 0.6915]], "relaxed_in": "r²SCAN+rVV10", "starting_structure": "a calculated one from the Open Quantum Materials Database"}, "ground_state": {"method": "r²SCAN+rVV10", "program": "our DFT code", "energy_above_hull_meV_per_atom": 8, "magnetic_order": "none"}, "notes_on_the_results": {"notes": ["The remaining notes are on the crystal's structure and ground state.", "At its size, the gap in r²SCAN+rVV10 is typically 20 to 40% too narrow, by our tests, and can be under half the real one."]}, "run_times": {"this_property": ["Our DFT code, r²SCAN+rVV10 single point with Bader charges (5 atoms, 288 k-points): 10 s on 4 vCPUs (AMD EPYC)."]}}